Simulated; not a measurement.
{"formula": "CaHfIr2", "space_group": "P4/mmm", "property": "Bader charges", "method": {"name": "r²SCAN, with Bader's analysis of the density", "program": "our DFT code", "known_error": "In our tests on over 100 crystals, our DFT code's and VASP's mean charges of an element differed by 0.01 e in the median, and by about 0.3 e at most, in perchlorates, where our DFT code's match a calculation with all the electrons."}, "notes": ["A Bader charge is not an oxidation state: in a salt it's usually smaller, and in an alloy it also counts how the atoms share the space.", "Our own script averages the atoms' charges, and gives any maximum of the density on a bond between two like atoms of a non-metal or metalloid to those atoms.", "Electrons between the atoms, as in an electride, count as an atom's unless the density has a maximum there.", "The values leave out spin–orbit coupling."], "structure": {"cell": {"a": 3.218, "c": 7.161}, "sites": [["Ca", "1a", 0, 0, 0], ["Hf", "1b", 0, 0, 0.5], ["Ir", "2h", 0.5, 0.5, 0.2833]], "relaxed_in": "r²SCAN", "starting_structure": "a calculated one from the Open Quantum Materials Database"}, "values": {"mean_charges_e": {"Ca": 1.31, "Hf": 1.83, "Ir": -1.57}, "mean_basin_volumes_Å3": {"Ca": 12.4, "Hf": 11.8, "Ir": 25.0}}, "ground_state": {"method": "r²SCAN", "program": "our DFT code", "energy_above_hull_meV_per_atom": 0, "magnetic_order": "none"}, "run_times": {"this_property": ["Our DFT code, r²SCAN single point with Bader charges (4 atoms, 2,890 k-points): 22 s on 4 vCPUs (AMD EPYC)."]}}